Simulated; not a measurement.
{"material": "amorphous Si₆₂B₂₆Li₁₂ oxide", "nominal_atomic_percent": {"B": 9.67, "Li": 4.46, "O": 62.83, "Si": 23.05}, "how_its_cells_were_made": "The learned potential PET-MAD-S 1.6 cooled 6 melts of about 100 atoms (starting temperature 4300 to 4500 K) at 120 K/ps, with its pressure corrected to DFT's, to 45% of their starting temperature, and then to 300 K in a few ps. VASP, in r²SCAN+rVV10 without spin, then relaxed each glass's atoms and volume at 0 K. Springs kept the hot anions from pairing. So fast a quench leaves more disorder than a real glass has, and the composition may really crystallise or unmix.", "cell": "Number 5 of 6. One cell's values scatter about the glass's.", "atoms_in_the_cell": {"B": 10, "Li": 4, "O": 63, "Si": 23}, "structure": {"method": "A learned potential's quench, last relaxed in r²SCAN+rVV10 by our DFT code.", "cubic_cell_side_angstrom": 10.982, "positions_angstrom": {"B": [[2.53, 6.33, 9.05], [3.42, 1.67, 0.32], [10.03, 7.56, 3.02], [8.35, 9.36, 2.71], [2.33, 4.08, 5.76], [10.74, 1.58, 7.27], [10.51, 9.46, 6.33], [0.79, 4.32, 1.5], [0.69, 3.78, 7.57], [1.81, 0.47, 7.08]], "Li": [[10.84, 8.76, 1.13], [0.51, 5.77, 5.19], [8.33, 6.58, 1.45], [2.82, 9.98, 1.74]], "O": [[9.13, 5.21, 6.03], [9.67, 1.57, 8.14], [7.62, 1.18, 0.95], [9.11, 6.61, 8.23], [1.5, 4.66, 6.67], [2.6, 5.27, 9.9], [6.88, 9.72, 10.9], [1.47, 3.22, 8.66], [0.2, 9.6, 5.16], [0.07, 7.32, 3.98], [4.61, 9.74, 1.6], [3.67, 6.41, 3.29], [7.08, 9.82, 2.96], [1.54, 9.51, 9.65], [2.2, 4.66, 4.51], [7.05, 0.13, 7.6], [6.82, 3.05, 10.3], [8.23, 3.86, 1.37], [7.94, 4.31, 8.24], [6.65, 8.95, 6.27], [8.99, 8.43, 3.46], [8.76, 2.72, 3.63], [2.55, 0.45, 8.24], [5.04, 8.55, 3.87], [10.75, 4.03, 2.38], [3.7, 1.53, 3.88], [10.59, 4.53, 8.12], [1.37, 7.01, 8.86], [9.08, 10.92, 10.16], [4.56, 7.11, 5.77], [9.42, 2.48, 10.55], [8.97, 9.87, 1.56], [7.96, 7.32, 10.59], [6.07, 2.59, 7.83], [2.89, 0.45, 10.9], [4.31, 1.68, 1.35], [2.38, 0.58, 5.86], [7.11, 6.69, 5.13], [0.24, 2.68, 6.68], [10.06, 7.12, 1.78], [5.44, 7.49, 10.08], [0.44, 0.39, 7.19], [0.72, 3.92, 0.21], [8.7, 5.34, 3.45], [4.17, 3.89, 2.83], [6.4, 7.76, 1.6], [0.51, 0.92, 10.01], [3.22, 3.08, 6.0], [2.44, 8.25, 4.72], [9.18, 9.86, 6.41], [1.92, 4.94, 1.95], [6.23, 6.8, 7.65], [3.67, 6.73, 8.41], [5.49, 4.89, 9.15], [6.93, 4.1, 4.91], [7.37, 1.65, 5.59], [10.29, 8.28, 9.86], [8.02, 8.91, 8.55], [6.16, 2.22, 3.23], [4.92, 1.03, 6.17], [1.17, 9.32, 2.59], [0.13, 8.76, 7.38], [3.06, 2.83, 10.71]], "Si": [[6.36, 1.36, 6.83], [7.95, 5.36, 4.92], [9.18, 3.96, 2.68], [0.61, 8.41, 8.87], [9.94, 1.22, 9.69], [3.01, 4.96, 3.13], [3.58, 1.57, 5.49], [6.11, 7.43, 6.16], [1.87, 0.11, 9.68], [7.76, 9.71, 7.17], [4.6, 2.33, 2.79], [6.57, 8.13, 0.03], [5.69, 9.05, 2.48], [8.85, 7.77, 9.29], [7.28, 2.62, 4.32], [3.87, 7.59, 4.39], [5.2, 6.45, 8.84], [8.0, 2.63, 0.32], [1.93, 3.81, 10.07], [8.08, 10.69, 0.43], [9.2, 5.11, 7.67], [6.57, 3.73, 8.86], [1.01, 8.72, 4.05]]}}, "density": {"method": "The volume that VASP's r²SCAN+rVV10 gave after the learned potential's quench.", "known_error": "It was 4% from the measured density (root mean square) in 45 oxide glasses and dense films.", "g_per_cm3": 2.24}, "thermal_conductivity": {"method": "Calculated by the harmonic theory of Allen and Feldman, in r²SCAN+rVV10 without spin, by our plane-wave PAW DFT code. That relaxed the cell's atoms again at its volume, to 0.003 eV/Å, and found its force constants by perturbation theory, at 500 eV and Γ. They were interpolated to 4×4×4 wavevectors, with the long-ranged forces of the Born charges. A mode's diffusivity sums its couplings to the others by the heat flux, and we gave that sum's delta function a Gaussian's standard deviation of 1.6 meV, which is four spacings of the lower half of the modes. The modes have Bose–Einstein statistics, and the structure is frozen at every temperature. Anharmonicity, the long free paths of sound waves, any electrons' heat and a film's interfaces are left out.", "known_error": "It usually reads low, and it failed its check on films. For about 55 bulk oxide glasses at room temperature, it gave a median 0.8 of the measured value, and 0.65 to 1.1 for eight in ten. About a quarter of those were measured as diffusivities, which we multiplied by our own heat capacities. For 19 oxide and nitride films the median was 0.8 too, but that range was 0.5 to 1.6, and it predicted the changes between one laboratory's films no better than assuming none. In–Zn and In–Ga–Zn oxides read 0.45 to 0.75, and no oxide of Hf or Zr could be checked. Other temperatures are nearly unchecked, and the cold values can be much lower still, as Si₃N₄'s was at 100 K.", "at_300_k_w_per_m_k": 0.832, "along_x_y_and_z_at_300_k_w_per_m_k": [0.895, 0.744, 0.858], "by_temperature_w_per_m_k": {"100 K": 0.408, "150 K": 0.57, "200 K": 0.685, "250 K": 0.769, "300 K": 0.832, "400 K": 0.921, "500 K": 0.977, "600 K": 1.01}}, "dielectric_response": {"method": "Perturbation theory in r²SCAN+rVV10 by our DFT code, on a shifted 2×2×2 mesh, with the ions' part from the harmonic modes at Γ. One soft mode can dominate that part in a cell.", "known_error": "These weren't themselves checked against measurements. In 356 oxide cells both constants were a median 2% above those of a method in VASP, whose static constant erred by about 25% against measured oxides. That one was 1.6 to 1.8 times too high for five of nine films with much La or Zr, and only 0.4 to 0.6 of the four highest measured constants, those of Nb₂O₅, SrTa₂O₆, LaLuO₃ and a bismuth borate.", "electronic_dielectric_constant": 2.24, "static_dielectric_constant": 4.51, "mean_born_charges_e": {"B": 2.25, "Li": 1.08, "O": -1.6, "Si": 3.23}}, "run_times": ["r²SCAN+rVV10 relaxation, perturbation theory with a field and Allen–Feldman sums in our DFT code (100 atoms): 351 s on 16 vCPUs (AMD EPYC)."]}